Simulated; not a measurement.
{"formula": "CaMgNi2In4", "space_group": "Amm2", "property": "optical response and colour of a metal", "method": {"name": "r²SCAN", "program": "dft", "known_error": "In our tests on 21 metals, its reflectance near 633 nm missed the measured one by 4 percentage points in the median, but by 19 to 28 in copper, TiN and AuAl₂, and in an earlier test by 38 in VN."}, "notes": ["The spectrum is that of independent particles, without local fields or spin–orbit coupling. The free electrons' damping isn't calculated, but taken as 0.1 eV. The transitions between bands are smeared by 0.1 eV, and their lifetimes, which would smooth peaks and dips, are left out.", "A reflectance is a flat surface's at normal incidence, and the colour is that of its mirror reflection in daylight. They and ε are means over polarisations. The film is free-standing and has that mean ε, and the sunlight is AM1.5G. The sphere is far smaller than the wavelength, and a value for a range is a mean over photon energy. The dip is the lowest clear local minimum from 390 to 750 nm, and its place is only rough.", "The lowest plasmon is taken as the first energy at which ε₁ rises through zero with an ε₂ under 2, or under 5 if that zero is sharp. The strongest peak of energy loss can lie far higher. Over 8 eV ε₁ often grazes zero, so the plasmon can be many eV wide, and another zero could have counted. Its energy hasn't been tested against measurement."], "values": {"unscreened_plasma_energy_of_free_electrons_eV": 4.83, "least_unscreened_plasma_energy_over_polarisations_eV": 4.1, "polarisation_of_plasmon_and_onset": "along b", "lowest_plasmon_eV": 12.11, "interband_onset_eV": null, "reflectance_percent": {"450 nm": 56, "550 nm": 55, "633 nm": 52, "650 nm": 52}, "permittivity_at_633_nm": {"ε1": 0.31, "ε2": 19}, "dip_in_reflectance": {"wavelength_nm": 640, "reflectance_percent": 52}, "interband_ε2": {"0.5 eV": 53, "0.75 eV": 43, "1 eV": 33, "1.25 eV": 25, "1.5 eV": 20, "2 eV": 20, "3 eV": 15, "5 eV": 5.6}, "colour_CIELAB": {"L*": 79, "a*": -1, "b*": -2, "C*": 2}, "sunlight_absorbed_by_an_opaque_piece_percent": 38, "daylight_through_a_10_nm_film_percent": 22, "width_of_hyperbolic_range_eV": 0.0, "absorption_of_a_small_sphere_in_water_um2_per_um3": {"400 to 700 nm": 15, "700 to 1350 nm": 5.7}, "mean_interband_ε2_from_800_to_2500_nm": 33}, "structure": {"cell": {"a": 7.537, "b": 4.262, "c": 10.046}, "sites": [["Ca", "2a", 0, 0, 0], ["Mg", "2b", 0.5, 0, 0.1245], ["Ni", "2a", 0, 0, 0.2815], ["Ni", "2b", 0.5, 0, 0.8486], ["In", "4c", 0.2038, 0, 0.7086], ["In", "4c", 0.3065, 0, 0.414]], "relaxed_in": "r²SCAN", "starting_structure": "a calculated one from the Open Quantum Materials Database"}, "ground_state": {"method": "r²SCAN", "program": "dft", "energy_above_hull_meV_per_atom": 51, "magnetic_order": "none"}, "notes_on_the_results": {"notes": ["The free electrons' plasma energy is 4.83 eV (5.1 along a, 5.2 along b and 4.1 along c). The plasmon is given for light polarised along b, where the crystal conducts best. That polarisation's ε₁ first rises through zero at 1.96 eV, but with an ε₂ of 15 that is too damped to count as a plasmon. The lowest zero that is sharp, or has little loss, is the plasmon at 12.11 eV.", "For light polarised along b, the ε₂ of the transitions between bands is already over 1 at 0.3 eV, the lowest energy that is looked at, so no onset is given. A clear window, in which it stays under 1 just above the plasmon, is looked for only where the plasmon lies under 5 eV.", "At 633 nm, by axis, ε is −0.63 + 15i along a, 0.03 + 15i along b and 1.5 + 29i along c. Depending on the polarisation, it reflects 49% along a, 49% along b and 59% along c, a contrast of 10 points.", "The absorption of a small sphere of it in water has no strong, clear peak between 0.5 and 5 eV, but rises to 92 μm² per μm³ by 5 eV. The sphere's plasmon needs ε₁ near −3.5 and a small ε₂.", "From 1.67 eV to 2.67 eV, ε₁ is negative for one polarisation and positive for another, and that is the widest of several such stretches. But to count as hyperbolic it has to be larger in size than ε₂ in both, and no such range is 0.05 eV wide. Within that stretch it comes nearest at 2.24 eV, where ε is −1.0 + 17i along a, 2.1 + 16i along b and −6.7 + 27i along c."]}, "run_times": {"this_property": ["r²SCAN single point with independent-particle optics (8 atoms, 400 k-points, 200-point k-mesh for the optics, 118 bands, k·p interpolation between the k-points): 86 s on 4 vCPUs (AMD EPYC)."]}}